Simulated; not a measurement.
{"formula": "Mo3Mn3Si2", "space_group": "R32", "property": "relaxed structure and formation energy", "method": {"name": "r²SCAN", "program": "dft", "known_error": "On magnetic metals in our tests, it missed measured formation enthalpies by 0.08 eV per atom and volumes by 2% on average. Its competing phases and elements may have used any of our builds. Put on one zero, their energies agreed within 0.13 meV per atom in nine of ten, but about one magnetic run in fifty ended in another state."}, "notes": ["A learned potential took the relaxation's first steps, and DFT finished it. No distortion of lower symmetry was looked for, except any that an order of spins or orbitals brings, so the crystal may be unstable against one.", "The hull is built from a list of measured and predicted phases of these elements, in the same method. Most of those were relaxed by a learned potential and then loosely by DFT, which in a few left the potential's cell as it was.", "In our tests the cohesive energies of 22 transition metals missed by 0.4 eV per atom on average, and a compound carries its elements' errors in proportion.", "The states at the Fermi level are averaged over about 0.1 eV.", "The formation energy is relative to bcc Mo, antiferromagnetic δ-Mn (lower in r²SCAN than its usual form) and diamond Si.", "Our list of phases has no other structure of this formula, so none was compared.", "r²SCAN can give a metal moments that are too large, or that the real one lacks, and can choose the wrong order."], "caution": "Some of these results are doubtful; see the notes after them.", "structure": {"cell": {"a": 6.698, "c": 8.309}, "sites": [["Mo", "9d", 0.7522, 0, 0], ["Mn", "9e", 0.2509, 0, 0.5], ["Si", "6c", 0, 0, 0.2563]], "relaxed_in": "r²SCAN", "before_relaxation": {"source": "a guess, made by putting other elements into another crystal's structure, and relaxing or resizing it with learned potentials", "space_group": "R32", "cell": {"a": 6.598, "c": 8.036}, "sites": [["Mo", "9d", 0.7518, 0, 0], ["Mn", "9e", 0.252, 0, 0.5], ["Si", "6c", 0, 0, 0.2642]]}}, "values": {"formation_energy_eV_per_atom": -0.166, "energy_above_hull_meV_per_atom": 140, "cohesive_energy_eV_per_atom": 4.65, "band_gap_eV": 0.0, "states_at_fermi_level_per_eV_per_atom": 0.56, "unenhanced_sommerfeld_coefficient_mJ_per_K2_per_mol_of_atoms": 1.31, "density_g_per_cm3": 7.85, "volume_Å3_per_atom": 13.45, "magnetic_order": "antiferromagnetic", "kind_of_order_is_decided_in_this_method": true, "net_moment_μB_per_formula_unit": 0.0, "dimensions_of_bonding": 3, "is_polar": false, "nearest_neighbours_Å": {"Mo–Mn": 2.38, "Mn–Si": 2.63}, "neighbours": {"Mo": "6 Mn (2 at 2.38, 2 at 2.90 and 2 at 2.92 Å), 4 Si (2 at 2.65 and 2 at 2.70 Å) and 4 Mo (2 at 2.87 and 2 at 2.94 Å)", "Mn": "6 Mo (2 at 2.38, 2 at 2.90 and 2 at 2.92 Å), 4 Si (2 at 2.63 and 2 at 2.66 Å) and 4 Mn (2 at 2.91 and 2 at 2.93 Å)", "Si": "6 Mn (3 at 2.63 and 3 at 2.66 Å) and 6 Mo (3 at 2.65 and 3 at 2.70 Å) [icosahedron]"}, "lowest_mixture_of_other_formulas": [{"formula": "Mn3Si", "space_group": "I4/mmm", "share_of_atoms": 0.5, "formation_energy_eV_per_atom": -0.283, "structure_is_from": "our own calculations"}, {"formula": "Mo3Si", "space_group": "Pm-3n", "share_of_atoms": 0.5, "formation_energy_eV_per_atom": -0.329, "structure_is_from": "the Materials Project"}], "energy_above_that_mixture_meV_per_atom": 140}, "notes_on_the_results": {"notes": ["The relaxed crystal is itself among the listed phases, one built by analogy with a form of V₃Mo₃Si₂.", "In its magnetic order, a distortion strains the crystal by up to 0.7% and shifts atoms by up to 0.03 Å, which is averaged out in the structure that is given."]}, "run_times": {"relaxation_and_ground_state": ["The learned potential PET-OMat, first guess at the structure, which DFT may not use (8 atoms): 9 s on 4 vCPUs (AMD EPYC).", "r²SCAN single point, 7 runs: from 8 s (8 atoms, 108 k-points, spin-polarised) to 29 s (8 atoms, 864 k-points, spin-polarised) on 4 vCPUs (AMD EPYC), summing to 2.2 min.", "r²SCAN single point, 11 runs (spin-polarised): from 13 s (16 atoms, 6×6×6 k-mesh, light settings) to 31 s (16 atoms, 432 k-points) on 16 vCPUs, summing to 3.7 min.", "r²SCAN relaxation, 3 runs (spin-polarised, 6 steps): from 15 s (8 atoms, 500 k-points) to 32 s (16 atoms, 200 k-points) on 16 vCPUs (AMD EPYC), summing to 72 s.", "r²SCAN single point, 2 runs (8 atoms, spin-polarised, light settings): 31 s (256 k-points) and 45 s (500 k-points) on 4 vCPUs (AMD EPYC).", "r²SCAN single point with band energies (16 atoms, 432 k-points, bands at 320 k-points, spin-polarised): 78 s on 16 vCPUs (AMD EPYC).", "Together these used 1.9 vCPU-hours."]}}